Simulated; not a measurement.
{"formula": "Sc6IrCu2", "space_group": "Immm", "property": "electric field gradients and quadrupole couplings", "method": {"name": "r²SCAN", "program": "dft", "known_error": "These runs use's own PAW data, which differ from the ground state's."}, "notes": ["The gradients are for atoms at rest. Vzz is the tensor's principal value of largest size. A coupling is the size of eQVzz/h, for the isotope's tabulated quadrupole moment Q (Stone, IAEA, INDC(NDS)-0833, 2021). A site's number counts its element's sites in the structure's order.", "Spin–orbit coupling is left out, which can move the gradients at and beside Ir. In our tests it moved some heavy elements' by next to nothing, and Bi's in Bi₂Se₃ by over half."], "caution": "Some of these results are doubtful; see the notes after them.", "structure": {"cell": {"a": 8.808, "b": 8.756, "c": 9.07}, "sites": [["Sc", "8l", 0, 0.3284, 0.2807], ["Sc", "8m", 0.179, 0, 0.2603], ["Sc", "8n", 0.1907, 0.2549, 0], ["Ir", "2a", 0, 0, 0], ["Ir", "2d", 0.5, 0, 0.5], ["Cu", "4e", 0.3588, 0, 0], ["Cu", "4h", 0, 0.1295, 0.5]], "relaxed_in": "r²SCAN", "starting_structure": "a calculated one from the Alexandria database"}, "values": {"sites": {"Sc1": {"Vzz_1e21_V_per_m2": -1.89, "asymmetry": 0.22, "isotope": "45Sc", "quadrupole_coupling_size_MHz": 10.1, "highest_NQR_line_MHz": 2.14}, "Sc2": {"Vzz_1e21_V_per_m2": 2.36, "asymmetry": 0.67, "isotope": "45Sc", "quadrupole_coupling_size_MHz": 12.6, "highest_NQR_line_MHz": 2.57}, "Sc3": {"Vzz_1e21_V_per_m2": 2.74, "asymmetry": 0.38, "isotope": "45Sc", "quadrupole_coupling_size_MHz": 14.5, "highest_NQR_line_MHz": 3.07}, "Ir1": {"Vzz_1e21_V_per_m2": 16.1, "asymmetry": 0.93, "Vzz_axis": "along a", "isotope": "191Ir", "quadrupole_coupling_size_MHz": 317, "highest_NQR_line_MHz": 180}, "Ir2": {"Vzz_1e21_V_per_m2": 29.8, "asymmetry": 0.79, "Vzz_axis": "along b", "isotope": "191Ir", "quadrupole_coupling_size_MHz": 588, "highest_NQR_line_MHz": 323}, "Cu1": {"Vzz_1e21_V_per_m2": 7.03, "asymmetry": 0.97, "isotope": "63Cu", "quadrupole_coupling_size_MHz": 37.4, "highest_NQR_line_MHz": 21.4}, "Cu2": {"Vzz_1e21_V_per_m2": 1.39, "asymmetry": 0.48, "isotope": "63Cu", "quadrupole_coupling_size_MHz": 7.38, "highest_NQR_line_MHz": 3.83}}}, "ground_state": {"method": "r²SCAN", "program": "dft", "energy_above_hull_meV_per_atom": 47, "magnetic_order": "none"}, "notes_on_the_results": {"notes": ["By Löwdin's projections in the DFT code, Ir1's d orbitals hold 8.13 electrons, and dxy + dx²−y² − (dxz + dyz)/2 − dz² is −0.02, with z along the axis of Vzz; Ir2's d orbitals hold 8.14 electrons, and dxy + dx²−y² − (dxz + dyz)/2 − dz² is −0.03, with z along the axis of Vzz. These counts move charge from anions to cations, so they compare only between sites with like neighbours, and to about 0.03 electron. A positive imbalance makes Vzz more positive, but uneven p orbitals, which aren't counted, often outweigh it.", "The gradient at Ir1 and Ir2 is less sure than the known error says.", "At Sc1, Sc2, Sc3, Cu1 and Cu2, a coarser mesh of k-points may change the gradient by up to a quarter, or by 0.04 × 10²¹ V/m² where it is small.", "Where the asymmetry is near 1, Vzz's sign and axis say little."]}, "run_times": {"this_property": ["r²SCAN single point with electric field gradients (18 atoms, 500 k-points): 3.8 min on 4 vCPUs (Intel Xeon).", "r²SCAN single point with electric field gradients on a coarser k-mesh as a check (18 atoms, 256 k-points): 34 s on 4 vCPUs (AMD EPYC).", "r²SCAN single point (18 atoms, 256 k-points): 17 s on 16 vCPUs (AMD EPYC).", "Together these used 22 vCPU-minutes."]}}